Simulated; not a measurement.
{"formula": "MgGeO3", "space_group": "C2/c", "property": "point defect", "of": {"defect": "Mg on Ge's site"}, "method": {"name": "HSE06 supercell at one k-point, with the atoms held where r²SCAN left them after a search in PBEsol, and corrected for its size", "program": "VASP 6.6.1, with our DFT code for the band gap and the permittivities, and pydefect 0.10.1 for the correction", "known_error": "This sort of defect wasn't checked systematically, but donors' levels deeper than 0.1 eV were 0.3 eV from measured ones on average, and anion vacancies' 0.5 eV."}, "notes": ["Charges from +2 to −2 were calculated, in a supercell of 80 atoms whose images lie 10.0 Å apart. There, at one mean-value k-point, away from Γ, VASP relaxed 17 defect structures with PBEsol, and then, with r²SCAN, the best at each charge that the defect held. A relaxation stops, often at its first step in the second functional, once it is predicted to gain under 4 meV more in the first or 8 meV in the second, and that gain is counted. One that runs out of steps may have up to 50 meV left. The size correction (after Kumagai and Oba) uses a static permittivity of 7.5 to 9.0 by axis.", "The remaining notes are on the crystal's structure and ground state.", "The gap in r²SCAN is typically 20 to 30% too narrow, by our tests."], "caution": "Some of these results are doubtful; see the notes after them.", "structure": {"cell": {"a": 9.604, "b": 8.931, "c": 5.163, "beta": 100.84}, "sites": [["Mg", "4e", 0, 0.0926, 0.25], ["Mg", "4e", 0, 0.7305, 0.25], ["Ge", "8f", 0.1997, 0.4052, 0.29], ["O", "8f", 0.116, 0.0904, 0.6309], ["O", "8f", 0.1172, 0.2566, 0.1182], ["O", "8f", 0.1389, 0.4302, 0.5981]], "relaxed_in": "r²SCAN", "starting_structure": "a measured one from the Crystallography Open Database"}, "values": {"stable_charges": null, "transition_levels": null}, "ground_state": {"method": "r²SCAN", "program": "our DFT code", "energy_above_hull_meV_per_atom": 0, "magnetic_order": "none"}, "notes_on_the_results": {"notes": ["VASP then ran HSE06 on five of the defect's structures and on the perfect cell, with the atoms held. Those are the states that were stable in r²SCAN or might become so, and the hybrid hasn't tested any other charge. The valence-band top is the perfect cell's highest level, moved by r²SCAN's step from its k-point to the true top, and the gap of 4.6 eV is HSE06's by our DFT code.", "Its levels in HSE06 aren't settled, since not every run finished soundly.", "Counting from the valence-band top, the study from r²SCAN's energies, in the same gap, has (+2/+1) at 0.11 eV; (+1/−1) at 0.79 eV; (−1/−2) at 2.67 eV. Not all of that study's levels are settled.", "These further numbers aren't settled. By HSE06's own states, at +2, +1, −1 and −2, (+2/+1) lies 0.16 eV above the valence-band top, (+1/−1) lies 0.90 eV above the valence-band top and (−1/−2) lies 1.90 eV below the conduction-band bottom."]}, "run_times": {"this_property": ["Our DFT code, r²SCAN single point (20 atoms, 48 k-points): 9 s on 4 vCPUs (AMD EPYC).", "Our DFT code, HSE06 single point with band energies (20 atoms, 30 k-points, bands at 1 k-point): 48 s on 16 vCPUs (AMD EPYC).", "Our DFT code, r²SCAN single point with band energies (20 atoms, 90 k-points, bands at 4 k-points): 15 s on 4 vCPUs (AMD EPYC).", "Our DFT code, r²SCAN DFPT Γ-point phonons, permittivity and Born charges with their ground state (20 atoms, 48 k-points, further k-points of its own for the field's response): 42 s on 16 vCPUs (AMD EPYC).", "pydefect, finite-size charge corrections, 20 runs: 2 to 4 s each on 4 vCPUs, summing to 44 s.", "Its runs, timed or not, include those on the perfect crystal, and the semilocal search for the defect's structures."]}}